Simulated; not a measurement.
{"formula": "CuAlTe2", "space_group": "Pm", "property": "lattice thermal conductivity", "of": {"temperature_K": 600}, "method": {"name": "the phonons' Boltzmann equation by relaxation times, with three-phonon and isotope scattering, and wave-like tunnelling between branches, on forces from r²SCAN+rVV10", "program": "The DFT code and phono3py 4.13, with our own scripts for the force constants", "known_error": "In our tests near 300 K, some in PBEsol, crystals that were too anharmonic for this method or had imaginary modes came out at 0.3 to 4 times the measured value."}, "notes": ["The crystal is taken as perfectly ordered, and any mixing of its elements on one kind of site, as in a solid solution, would usually lower the conductivity, and greatly if their masses differ widely.", "An element's sites are numbered in the order in which the structure lists them.", "Wavevectors q are in the reciprocal axes of the conventional cell.", "The values leave out spin–orbit coupling.", "The remaining notes are on the crystal's structure and ground state.", "r²SCAN+rVV10 puts Cu's and Ag's filled d levels too high, so such a compound's gap is typically 0.6 to 1.1 eV too narrow, and can close.", "With spin–orbit coupling a gap in r²SCAN+rVV10 is usually too narrow, so it needn't be nearer the real one than the gap without."], "caution": "Some of these results are doubtful; see the notes after them.", "structure": {"cell": {"a": 4.091, "b": 4.085, "c": 6.309, "beta": 90.81}, "sites": [["Cu", "1a", 0, 0, 0], ["Al", "1b", 0.4561, 0.5, 0.9987], ["Te", "1a", 0.4845, 0, 0.7301], ["Te", "1b", 0.9565, 0.5, 0.2677]], "relaxed_in": "r²SCAN+rVV10", "starting_structure": "a calculated one from the Alexandria database"}, "values": {"conductivity_W_per_m_K": null}, "ground_state": {"method": "r²SCAN+rVV10", "program": "dft", "energy_above_hull_meV_per_atom": 55, "magnetic_order": "none"}, "notes_on_the_results": {"notes": ["The conductivity isn't settled, since the fitted force constants give imaginary phonons, among them one of 9i cm⁻¹ at q = (4/19, 0, 2/11) (in the Brillouin zone of Pm), moving the atoms mostly along b, with 67% of its kinetic energy on Te (42% on Te2 and 25% on Te1) and 28% on Cu, which may be the fit's error or a real instability.", "With the imaginary modes simply left out, phono3py gives 0.35 W/(m K) at 600 K, as a mean over directions, with principal values from 0.19 to 0.45. That is by relaxation times and tunnelling, and without four-phonon scattering. It may be far off, and counts as no value. In our test in DFT, five real crystals with modes of up to 110i cm⁻¹ came out at 0.3 to 1.9 times their measured conductivities.", "In its harmonic spectrum, by frozen waves, a mode at Γ or on the zone's boundary is too soft, beside the calculation's noise, to be sure of its frequency or that it's real.", "The remaining notes are on the crystal's structure and ground state.", "The crystal lies 55 meV per atom above another structure of this formula, a measured one (COD 1542203) in space group I-42d."]}, "run_times": {"this_property": ["Drawing of randomly displaced supercells: 1 s on 4 vCPUs (Intel Xeon).", "r²SCAN+rVV10 single point, 78 runs: from 7 s (28 atoms, 12 k-points) to 22 s (32 atoms, 3×3×3 k-mesh) on 16 vCPUs (AMD EPYC), summing to 14 min.", "r²SCAN+rVV10 single point, 176 runs: from 8 s (16 atoms, 2×2×2 k-mesh) to 28 s (32 atoms, 6 k-points) on 4 vCPUs (AMD EPYC), summing to 53 min.", "r²SCAN DFPT permittivity and Born charges with their ground state (4 atoms, 216 k-points, 1,000-point k-mesh for the density and further k-points of its own for the field's response): 34 s on 16 vCPUs (AMD EPYC).", "phono3py, harmonic phonons, after a fit of force constants to given forces (4 atoms, 3,971 q-points): 44 s on 16 vCPUs (AMD EPYC).", "phono3py, phonon Boltzmann transport by relaxation times with three-phonon scattering, after a fit of force constants to given forces (4 atoms, 3,971 q-points): 4.8 min on 16 vCPUs (Intel Xeon).", "Together these used 9.0 vCPU-hours."]}}